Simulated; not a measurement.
{"formula": "Y12SnSi4S28", "space_group": "P1", "property": "refractive index and optical absorption", "method": {"name": "r²SCAN by independent particles, moved to HSE06's gap, without excitons, local fields, phonons or spin–orbit coupling", "program": "dft", "known_error": "In our tests on 54 crystals with direct gaps over 1.2 eV, it missed the refractive index measured below the gap by 3% on average, while Abbe numbers were about a quarter too high, and absorption near the edge was often only half the measured."}, "notes": ["The onsets share the error of HSE06's gap. In our tests on 150 semiconductors to which it gave 1 to 4 eV, HSE06 missed the measured gap by 0.3 eV on average, and was up to about 1 eV too narrow in ionic ones.", "Coordinates of k are in the reciprocal axes of the conventional cell.", "The remaining notes are on the crystal's structure and ground state.", "The gap in r²SCAN is typically 20 to 30% too narrow, by our tests."], "structure": {"cell": {"a": 9.852, "b": 11.456, "c": 11.383, "alpha": 120.12, "beta": 115.61, "gamma": 90.01}, "sites": [["Y", "1a", 0, 0, 0], ["Y", "1a", -0.0003, 0.5346, 0.02], ["Y", "1a", 0.0909, 0.821, 0.5885], ["Y", "1a", 0.1038, 0.3024, 0.6087], ["Y", "1a", 0.2135, 0.9355, 0.3634], ["Y", "1a", 0.2386, 0.4638, 0.3782], ["Y", "1a", 0.5014, 0.0505, 0.1004], ["Y", "1a", 0.5195, 0.5811, 0.112], ["Y", "1a", 0.6417, 0.211, 0.8691], ["Y", "1a", 0.6484, 0.6973, 0.8915], ["Y", "1a", 0.7305, 0.5067, 0.4656], ["Y", "1a", 0.7418, 0.9831, 0.457], ["Sn", "1a", 0.8707, 0.2287, 0.2383], ["Si", "1a", 0.2014, 0.7518, 0.8961], ["Si", "1a", 0.2056, 0.2632, 0.9161], ["Si", "1a", 0.536, 0.3427, 0.5693], ["Si", "1a", 0.5367, 0.8466, 0.5737], ["S", "1a", 0.0199, 0.4698, 0.4844], ["S", "1a", 0.0354, 0.0056, 0.503], ["S", "1a", 0.1233, 0.1594, 0.3305], ["S", "1a", 0.1251, 0.6667, 0.336], ["S", "1a", 0.2014, 0.5718, 0.9019], ["S", "1a", 0.2044, 0.0759, 0.9092], ["S", "1a", 0.2805, 0.9379, 0.1245], ["S", "1a", 0.2931, 0.453, 0.1408], ["S", "1a", 0.3388, 0.7831, 0.807], ["S", "1a", 0.3552, 0.2986, 0.8387], ["S", "1a", 0.3914, 0.4565, 0.6531], ["S", "1a", 0.3963, 0.9648, 0.6596], ["S", "1a", 0.451, 0.8047, 0.3459], ["S", "1a", 0.4511, 0.3054, 0.3426], ["S", "1a", 0.5314, 0.1546, 0.56], ["S", "1a", 0.5417, 0.6672, 0.5834], ["S", "1a", 0.6071, 0.8225, 0.1408], ["S", "1a", 0.6246, 0.3, 0.1414], ["S", "1a", 0.7096, 0.4898, 0.9823], ["S", "1a", 0.7093, 0.9869, 0.9843], ["S", "1a", 0.7628, 0.4869, 0.7103], ["S", "1a", 0.7643, 0.9914, 0.7161], ["S", "1a", 0.7739, 0.6973, 0.3974], ["S", "1a", 0.7754, 0.1937, 0.3983], ["S", "1a", 0.9631, 0.787, 0.0718], ["S", "1a", 0.9673, 0.2744, 0.0883], ["S", "1a", 0.9775, 0.2671, 0.7765], ["S", "1a", 0.9766, 0.7544, 0.7484]], "relaxed_in": "r²SCAN", "starting_structure": "a guess, made by putting other elements into another crystal's structure, and relaxing or resizing it with learned potentials"}, "values": {"refractive_index_at_long_wavelengths": 2.53, "electronic_permittivity": 6.38, "refractive_index_at_589_nm": 2.67, "birefringence_at_long_wavelengths": 0.011, "birefringence_at_589_nm": 0.007, "abbe_number": null, "onset_of_direct_absorption_at_1_per_μm_eV": 2.74, "onset_above_band_gap_eV": 0.18, "onset_of_direct_absorption_at_10_per_μm_eV": 3.74, "direct_absorption_at_589_nm_per_μm": 0, "efficiency_of_an_ideal_solar_cell_0.5_μm_thick_by_direct_absorption_percent": 7.2}, "ground_state": {"method": "r²SCAN", "program": "dft", "energy_above_hull_meV_per_atom": 5, "magnetic_order": "none"}, "notes_on_the_results": {"notes": ["Every transition is moved up by 0.57 eV, which makes the least direct gap 2.57 eV, as in HSE06. That is also its band gap, to within 0.02 eV. The calculated cell is nearly 2 copies of a smaller one, whose bands it folds together, so the least direct gap here may be an indirect gap of that smaller cell.", "The transition across r²SCAN's least direct gap, at the zone-boundary point k = (0, 0, 0.5) in this cell's folded zone, is forbidden or nearly so: its Kane energy 2|p|²/m is under 0.01 eV. The first transition at that point whose mean Kane energy is 1 eV or more lies 1.64 eV higher.", "Some polarisation reaches 1 per μm at 2.71 eV, and at 3.02 eV all of them do, a spread of 0.31 eV. The first polarisation lies at 29° from c and the last at 21° from a, 86° apart. In between, the strongest absorption falls back to 1.9 per μm, at 2.93 eV.", "Up to 10 eV, the mean ε₂, smoothed by 0.1 eV, has a peak of 11 at 6.0 eV.", "The mean index rises by 0.1355 from 656 to 486 nm, for an Abbe number of 12.3, which doesn't count, since the crystal absorbs at or near those wavelengths.", "Sunlight (AM1.5G) offers 5.5 mA/cm² above the band gap of 2.56 eV, of which a film 500 nm thick on a mirror, with no reflection at its front, absorbs 3.5. With only the radiative loss of a perfect absorber with that gap, a film's efficiency would be 7.2%."]}, "run_times": {"this_property": ["HSE06 single point with band energies (45 atoms, 8 k-points, bands at 6 k-points): 94 s on 32 vCPUs (AMD EPYC).", "r²SCAN single point with independent-particle optics (45 atoms, 3×3×3 k-mesh, 406 bands, k·p interpolation between the k-points): 2.4 min on 16 vCPUs (AMD EPYC).", "r²SCAN single point with independent-particle optics (45 atoms, 3×3×3 k-mesh, 1 k-point for the optics, 133 empty bands): 67 s on 16 vCPUs (AMD EPYC).", "Together these used 1.8 vCPU-hours."]}}